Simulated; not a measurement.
{"formula": "MgZn3S4", "space_group": "P-43m", "property": "point defect", "of": {"defect": "Mg vacancy"}, "method": {"name": "r²SCAN supercell at one k-point, searched from several starting structures in PBEsol, corrected for its size, and set against HSE06's band edges", "program": "VASP 6.6.1, with our DFT code for the band edges and the permittivity, and pydefect 0.10.1 for the correction", "known_error": "This sort of defect wasn't checked systematically, but donors' levels deeper than 0.1 eV were 0.4 eV from measured ones on average, and anion vacancies' 0.6 eV, and localised holes were up to 0.8 eV too deep; formation energies were 0.5 eV off for Schottky and Frenkel pairs, nearly all in halides, and a like calculation of neutral oxygen vacancies was 0.8 eV off."}, "notes": ["The remaining notes are on the crystal's structure and ground state.", "The gap in r²SCAN is typically 20 to 30% too narrow, by our tests."], "caution": "Some of these results are doubtful; see the notes after them.", "structure": {"cell": {"a": 5.458}, "sites": [["Mg", "1a", 0, 0, 0], ["Zn", "3c", 0, 0.5, 0.5], ["S", "4e", 0.2562, 0.2562, 0.2562]], "relaxed_in": "r²SCAN", "starting_structure": "a calculated one from the Materials Project"}, "values": {"host_band_gap_eV": 3.57, "stable_charges": [3, 2, 0, -1, -2], "further_charges_may_be_stable": true, "transition_levels": [{"charges": "+3/+2", "above_valence_band_eV": 0.14, "below_conduction_band_eV": 3.43}, {"charges": "+2/0", "above_valence_band_eV": 0.82, "below_conduction_band_eV": 2.75}, {"charges": "0/-1", "above_valence_band_eV": null, "below_conduction_band_eV": null}, {"charges": "-1/-2", "above_valence_band_eV": 1.6, "below_conduction_band_eV": 1.97, "kind": "hole localised at the defect"}], "formation_energy_with_fermi_level_at_valence_band_top_eV": {"+4": 0.92, "+3": 0.81, "+2": 0.94, "0": 2.59, "-1": 3.42, "-2": 5.02}, "formation_energy_with_fermi_level_in_mid_gap_eV": 1.45, "growth_for_these_energies": {"favours_the_defect": "most", "chemical_potentials_from_elements_at_0_K_eV": {"Mg": -3.35}, "in_equilibrium_with": ["the phases into which the crystal would decompose, in its place", "elemental S", "solid MgS from the Materials Project"]}, "opposite_growth": {"chemical_potentials_from_elements_at_0_K_eV": {"Mg": -1.39}, "in_equilibrium_with": ["the phases into which the crystal would decompose, in its place", "elemental Zn", "solid MgS from the Materials Project", "solid ZnS from the Materials Project"], "adds_to_formation_energy_eV": 1.96}, "unpaired_electrons": {"+3": 1, "+2": 0, "0": 0, "-1": 1, "-2": 0}, "capture_of_a_carrier": {"charge_before": -1, "captures": "electron", "zero_phonon_line_eV": 1.97, "relaxation_energy_eV": 0.54, "mean_phonon_energy_meV": 25, "huang_rhys_factor": 21.6, "classical_barrier_to_nonradiative_capture_eV": 0.96, "emission_peak_if_radiative_eV": 1.43, "emission_width_at_300_K_eV": 0.41}}, "ground_state": {"method": "r²SCAN", "program": "our DFT code", "energy_above_hull_meV_per_atom": 19, "magnetic_order": "none"}, "notes_on_the_results": {"notes": ["Charges from +4 to −2 were calculated, in a supercell of 48 atoms whose images lie 9.5 Å apart. There, at one mean-value k-point, away from Γ, VASP relaxed 38 defect structures with PBEsol, and then, with r²SCAN, the best at each charge that the defect held. A relaxation stops, often at its first step in the second functional, once it is predicted to gain under 4 meV more in the first or 8 meV in the second, and that gain is counted. One that runs out of steps may have up to 50 meV left. The size correction (after Kumagai and Oba) uses a static permittivity of 8.0.", "Aligned by the mean electrostatic potential, HSE06's valence-band top lies 0.46 eV below r²SCAN's, and its conduction-band bottom 0.17 eV above r²SCAN's, whose gap is 2.94 eV with the supercell's settings. Unless it is said below, a deep level stays put while those edges move, so its depth changes by that edge's shift.", "The level (+2/0) takes more than one electron at once, and there the charge +1 lies at most 0.82 eV higher (which is what a free hole adds to the charge of 0), so the size of any negative U isn't known. The level (0/−1) isn't settled, since if the localised hole comes out too deep, it comes out too near the valence band. The crossing (0/−2) doesn't depend on that, and lies 1.21 eV above the valence-band top. At the level (−1/−2) the hole is localised on a single S (one with 3 Zn neighbours). Its energy is taken from the orbital that it empties, in the distorted cell with that orbital filled, since r²SCAN would spread it out, and moves with the valence-band top from r²SCAN to HSE06.", "At a charge of −2, its 4 nearest S (at first 2.42 Å away) move about 0.1 Å inwards. At a charge of 0, one S atom nearby moves 1.0 Å, and then has 1 S at 2.12 Å and 2 Zn at 2.40 Å, while one other S atom moves 0.9 Å. At a charge of +2, one S atom nearby moves 2.2 Å, into the empty site, and then has 2 S at 2.10 Å. At a charge of +3, with one unpaired electron and 81% of the atoms' spin on two S, one S atom nearby moves 2.4 Å, into the empty site, and then has 2 S at 2.09 Å. At a charge of −1 the defect has the localised hole. 68% of its orbital is on one S. The S's 3 bonds to Zn, of 2.28 Å, lengthen by 0.09 Å. The S moves 0.26 Å relative to those neighbours.", "At a charge of +4 it or the atoms near it can rearrange, but the best such structure that was found misses being stable by 0.11 eV where it comes nearest: one S atom nearby moves 2.0 Å, into the empty site, and then has 2 S at 1.98 to 2.12 Å, while one other S atom moves 1.9 Å towards the site, and 4 atoms have between them formed 3 S–S bonds of 1.98 to 2.12 Å.", "These energies put the crystal 19 meV per atom above its competing phases of other formulas, which is within the functional's error, so it is taken as level with them, which narrows the chemical potentials' range or fixes them.", "At a charge of −1 the defect can capture an electron from the conduction-band bottom, which frees 1.97 eV. The atoms then move, by 3.2 amu^½ Å in mass-weighted distance, and give 0.54 eV to phonons, so the emission peaks at 1.43 eV. Of that relaxation, 0.18 eV is the correction for the cell's size, mostly for the ions' polarisation beyond it. The motion and its forces are only those within the cell. By the forces that set off that motion, the phonons' mean energy is 25 meV, and so the Huang–Rhys factor is 22. That makes the band 0.27 eV wide at half its height in the cold, and 0.41 eV at 300 K. The two states' parabolas cross 0.96 eV up, which is the classical barrier to capture without light. Any error in HSE06's gap passes into these energies. Stiff modes rule the phonons' mean energy, so the Huang–Rhys factor is a lower bound. In our tests in GaN, this method's emission peaks were 0.15 to 0.9 eV too low.", "At a charge of 0 or above, the vacancy's holes can bond the anions around it in many ways. So further starting structures brought those anions together, or moved one towards the empty site. The most promising new structures, if any, were also relaxed in r²SCAN, and count where it finds them clearly lower. A still lower one isn't ruled out. That near the valence-band top, and at so high a charge, (+3/+2) may not lie in the gap at all, given the error of the correction for the cell's size.", "These numbers aren't settled, and are only for information. Counted from the valence-band top, the runs put the level (0/−1) at 0.83 eV.", "With the Fermi level less than 1.06 eV below the conduction-band bottom its energy is below zero, so it would form until it had pushed the Fermi level back.", "The size correction reaches 2.3 eV, so the energy at a charge of +4 is less sure. The level (+3/+2) lies inside r²SCAN's own valence band, and would leave the gap if it moved with that edge to HSE06's. Only the nearest neighbours are listed, so longer bonds may be left out. HSE06 often makes so wide a gap too narrow, by a few tenths of an eV or, in the widest, by over 2 eV, so levels may lie further from one edge or both than is given, and one just inside the true gap may be missed. The edges' error also passes into the formation energies of charged states, and of those with a shallow or localised carrier."]}, "run_times": {"this_property": ["Our DFT code, r²SCAN single point (8 atoms, 54 k-points): 6 s on 4 vCPUs (AMD EPYC).", "Our DFT code, HSE06 single point with band energies (8 atoms, 54 k-points, bands at 1 k-point): 13 s on 16 vCPUs (AMD EPYC).", "Our DFT code, r²SCAN single point with band energies (8 atoms, 108 k-points, bands at 4 k-points): 4 s on 4 vCPUs (AMD EPYC).", "Our DFT code, r²SCAN DFPT Γ-point phonons, permittivity and Born charges with their ground state (8 atoms, 5×5×5 k-mesh, further k-points of its own for the field's response): 27 s on 16 vCPUs (Intel Xeon).", "pydefect, finite-size charge corrections, 46 runs: 2 to 6 s each on 4 vCPUs, summing to 1.8 min.", "Its runs, timed or not, include those on the perfect crystal, and any on an element, but not those behind its hull of competing phases."]}}